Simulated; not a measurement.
{"material": "amorphous Al₀.₆Zr₀.₄O₁.₇ on 4H-SiC", "family": "amorphous insulators on GaN and silicon carbide", "design": {"channel": "4H-SiC", "host": "Al", "guest": "Zr", "share": 0.4, "nitrogen": 0}, "what": "one periodic stack of amorphous Al₀.₆Zr₀.₄O₁.₇ and 4H-SiC(0001), with two interfaces", "formula": "Al24Zr16C120H24O80Si120", "method": "Quenched from the melt with the learned potential PET-MAD, and partly relaxed in r²SCAN with the channel's inner planes held. The barriers use this stack's line-up, HSE06 edges for the channel, and dielectric-dependent PBE0 edges for the vibrating glass. The channel is two mirrored halves, whose backs are capped with hydrogen and face each other across a gap.", "check_against_measurements": {"summary": "Barriers for holes were compared with 18 photoemission values from three groups, mostly of simple oxides on GaN. A change of insulator within one group's values was 0.63 eV off, against 1.03 eV for predicting no change, but among the metal oxides alone it was hardly better than predicting no change. Barriers for electrons failed the same check (1.6 eV off, no better than no change), and oxynitrides, the interface's own dipole and the other properties are unchecked.", "properties": {"barrier for holes": {"bar": "missed, with an error in a change of 0.63 eV, where 0.5 was allowed and predicting no change gives 1.03", "least_change_taken_as_resolved": "0.65 eV"}}, "failed": {"barrier for electrons": "an error in a change of 1.63 eV, against a bar of 0.50 and 1.60 for predicting no change"}}, "known_limit": "Against 12 measured cases on GaN and SiC, ten of this method's conduction edges were within about 0.8 eV, as often high as low. MgO's was about 3 eV too low, and that of an oxide of Al and Ti 1.5 eV too high. So a change in the barrier for electrons between insulators was no better than predicting none.", "caveats": ["By our own rule, a cell is partly crystallised if its cations' strongest Bragg peak is over half a perfect crystal's. Glassy ones have 0.15 to 0.4 of it, and some lie between.", "The hybrid's gaps of these glasses can miss those of real films by about 2 eV either way. Silica's is 9.9 eV against a measured 8.9 (Afanas'ev and Stesmans, 2000), and MgO's barriers on GaN are 2.3 eV for holes and 0.1 for electrons, against a measured 1.2 and 2.8 (Supardan and colleagues, 2019)."], "against_photoemission": "This very pair wasn't compared. In the check's Al₂O₃ on 4H-SiC, the insulator's conduction edge over the channel's valence edge is 0.82 eV below one group's measured value, and the barrier for holes is 0.71 eV above one group's measured value. This design may miss by another amount.", "quench_ps": 13.8, "partly_crystallised": false, "strongest_bragg_peak_of_the_cations": 0.315, "barriers_ev": {"electrons": 1.163, "holes": 2.336}, "r2scan_gap_at_one_k_point_ev": 3.096, "largest_force_left_ev_angstrom": 0.073, "structure_from_learned_potential": {"lattice_angstrom": [[9.228, 5.328, 0.0], [-9.228, 5.328, 0.0], [0.0, 0.0, 44.0]], "sites_fractional": [["Si", 0.0033, 0.505, 0.6225], ["Si", 0.1742, 0.8382, 0.6236], ["Si", 0.0016, 0.0009, 0.6231], ["Si", 0.168, 0.3352, 0.6229], ["Si", 0.3382, 0.6735, 0.6225], ["Si", 0.3353, 0.1714, 0.6212], ["Si", 0.5004, 0.5048, 0.6232], ["Si", 0.6691, 0.8377, 0.623], ["Si", 0.5063, 0.0088, 0.6217], ["Si", 0.6694, 0.336, 0.6226], ["Si", 0.837, 0.6706, 0.623], ["Si", 0.8447, 0.174, 0.626], ["C", 0.1713, 0.6708, 0.6087], ["C", 0.3368, 0.0055, 0.608], ["C", 0.1672, 0.1683, 0.6084], ["C", 0.3349, 0.5039, 0.6089], ["C", 0.5037, 0.8385, 0.6085], ["C", 0.5027, 0.3388, 0.6087], ["C", 0.6686, 0.6696, 0.6092], ["C", 0.8359, 0.0035, 0.6095], ["C", 0.6759, 0.1727, 0.6091], ["C", 0.835, 0.5038, 0.6082], ["C", 0.0044, 0.8355, 0.6092], ["C", 0.0047, 0.3383, 0.6089], ["Si", 0.1674, 0.6671, 0.5657], ["Si", 0.3335, 0.0007, 0.5654], ["Si", 0.1662, 0.1666, 0.5655], ["Si", 0.3332, 0.5005, 0.5657], ["Si", 0.5007, 0.8342, 0.5656], ["Si", 0.5007, 0.3346, 0.5655], ["Si", 0.6669, 0.6668, 0.5658], ["Si", 0.8335, 0.001, 0.5662], ["Si", 0.6692, 0.1679, 0.566], ["Si", 0.8334, 0.5005, 0.5656], ["Si", 0.0008, 0.8335, 0.5659], ["Si", 0.0004, 0.3338, 0.566], ["C", 0.1667, 0.5, 0.5514], ["C", 0.3333, 0.8333, 0.5514], ["C", 0.1667, 1.0, 0.5514], ["C", 0.3333, 0.3333, 0.5514], ["C", 0.5, 0.6667, 0.5514], ["C", 0.5, 0.1667, 0.5514], ["C", 0.6667, 0.5, 0.5514], ["C", 0.8333, 0.8333, 0.5514], ["C", 0.6667, 1.0, 0.5514], ["C", 0.8333, 0.3333, 0.5514], ["C", 0.0, 0.6667, 0.5514], ["C", 0.0, 0.1667, 0.5514], ["Si", 0.1667, 0.5, 0.5084], ["Si", 0.3333, 0.8333, 0.5084], ["Si", 0.1667, 1.0, 0.5084], ["Si", 0.3333, 0.3333, 0.5084], ["Si", 0.5, 0.6667, 0.5084], ["Si", 0.5, 0.1667, 0.5084], ["Si", 0.6667, 0.5, 0.5084], ["Si", 0.8333, 0.8333, 0.5084], ["Si", 0.6667, 1.0, 0.5084], ["Si", 0.8333, 0.3333, 0.5084], ["Si", 0.0, 0.6667, 0.5084], ["Si", 0.0, 0.1667, 0.5084], ["C", 0.1667, 0.6667, 0.494], ["C", 0.3333, 0.0, 0.494], ["C", 0.1667, 0.1667, 0.494], ["C", 0.3333, 0.5, 0.494], ["C", 0.5, 0.8333, 0.494], ["C", 0.5, 0.3333, 0.494], ["C", 0.6667, 0.6667, 0.494], ["C", 0.8333, 0.0, 0.494], ["C", 0.6667, 0.1667, 0.494], ["C", 0.8333, 0.5, 0.494], ["C", 0.0, 0.8333, 0.494], ["C", 0.0, 0.3333, 0.494], ["Si", 0.1667, 0.6667, 0.4511], ["Si", 0.3333, 0.0, 0.4511], ["Si", 0.1667, 0.1667, 0.4511], ["Si", 0.3333, 0.5, 0.4511], ["Si", 0.5, 0.8333, 0.4511], ["Si", 0.5, 0.3333, 0.4511], ["Si", 0.6667, 0.6667, 0.4511], ["Si", 0.8333, 0.0, 0.4511], ["Si", 0.6667, 0.1667, 0.4511], ["Si", 0.8333, 0.5, 0.4511], ["Si", 0.0, 0.8333, 0.4511], ["Si", 0.0, 0.3333, 0.4511], ["C", 1.0, 0.5, 0.437], ["C", 0.1667, 0.8333, 0.437], ["C", 0.0, 0.0, 0.437], ["C", 0.1667, 0.3333, 0.437], ["C", 0.3333, 0.6667, 0.437], ["C", 0.3333, 0.1667, 0.437], ["C", 0.5, 0.5, 0.437], ["C", 0.6667, 0.8333, 0.437], ["C", 0.5, 1.0, 0.437], ["C", 0.6667, 0.3333, 0.437], ["C", 0.8333, 0.6667, 0.437], ["C", 0.8333, 0.1667, 0.437], ["Si", 1.0, 0.5, 0.3939], ["Si", 0.1667, 0.8333, 0.3939], ["Si", 0.0, 0.0, 0.3939], ["Si", 0.1667, 0.3333, 0.3939], ["Si", 0.3333, 0.6667, 0.3939], ["Si", 0.3333, 0.1667, 0.3939], ["Si", 0.5, 0.5, 0.3939], ["Si", 0.6667, 0.8333, 0.3939], ["Si", 0.5, 1.0, 0.3939], ["Si", 0.6667, 0.3333, 0.3939], ["Si", 0.8333, 0.6667, 0.3939], ["Si", 0.8333, 0.1667, 0.3939], ["C", 0.1667, 0.6667, 0.3796], ["C", 0.3333, 0.0, 0.3796], ["C", 0.1667, 0.1667, 0.3796], ["C", 0.3333, 0.5, 0.3796], ["C", 0.5, 0.8333, 0.3796], ["C", 0.5, 0.3333, 0.3796], ["C", 0.6667, 0.6667, 0.3796], ["C", 0.8333, 0.0, 0.3796], ["C", 0.6667, 0.1667, 0.3796], ["C", 0.8333, 0.5, 0.3796], ["C", 0.0, 0.8333, 0.3796], ["C", 0.0, 0.3333, 0.3796], ["H", 0.1667, 0.6667, 0.3553], ["H", 0.3333, 0.0, 0.3553], ["H", 0.1667, 0.1667, 0.3553], ["H", 0.3333, 0.5, 0.3553], ["H", 0.5, 0.8333, 0.3553], ["H", 0.5, 0.3333, 0.3553], ["H", 0.6667, 0.6667, 0.3553], ["H", 0.8333, 0.0, 0.3553], ["H", 0.6667, 0.1667, 0.3553], ["H", 0.8333, 0.5, 0.3553], ["H", 0.0, 0.8333, 0.3553], ["H", 0.0, 0.3333, 0.3553], ["Si", 0.9934, 0.4934, 0.9993], ["Si", 0.1632, 0.8363, 0.9993], ["Si", 0.9911, 0.9938, 0.0004], ["Si", 0.1671, 0.3358, 0.0001], ["Si", 0.3343, 0.6655, 0.0011], ["Si", 0.3322, 0.1646, 0.9987], ["Si", 0.4963, 0.4963, 0.9995], ["Si", 0.6632, 0.8347, 0.0011], ["Si", 0.4943, 0.9969, 0.0005], ["Si", 0.6599, 0.3326, 0.999], ["Si", 0.8329, 0.6659, 0.0003], ["Si", 0.8324, 0.1643, 0.9996], ["C", 0.163, 0.6652, 0.0122], ["C", 0.3298, 0.9996, 0.0146], ["C", 0.1636, 0.1645, 0.0124], ["C", 0.3328, 0.4989, 0.0151], ["C", 0.4974, 0.8329, 0.0156], ["C", 0.4957, 0.3311, 0.0142], ["C", 0.664, 0.6654, 0.0131], ["C", 0.8295, 0.999, 0.0154], ["C", 0.6645, 0.1668, 0.0128], ["C", 0.829, 0.4969, 0.014], ["C", 0.9973, 0.8315, 0.0151], ["C", 0.9985, 0.3315, 0.0144], ["Si", 0.1658, 0.6665, 0.0565], ["Si", 0.3325, 1.0, 0.0572], ["Si", 0.1663, 0.1663, 0.0565], ["Si", 0.3335, 0.4998, 0.0575], ["Si", 0.4997, 0.8334, 0.0578], ["Si", 0.4991, 0.3327, 0.0571], ["Si", 0.6662, 0.6663, 0.0568], ["Si", 0.8327, 0.0, 0.0576], ["Si", 0.6665, 0.167, 0.0566], ["Si", 0.8325, 0.4992, 0.057], ["Si", 0.9997, 0.833, 0.0575], ["Si", 0.9998, 0.3331, 0.0572], ["C", 0.1667, 0.5, 0.0714], ["C", 0.3333, 0.8333, 0.0714], ["C", 0.1667, 1.0, 0.0714], ["C", 0.3333, 0.3333, 0.0714], ["C", 0.5, 0.6667, 0.0714], ["C", 0.5, 0.1667, 0.0714], ["C", 0.6667, 0.5, 0.0714], ["C", 0.8333, 0.8333, 0.0714], ["C", 0.6667, 1.0, 0.0714], ["C", 0.8333, 0.3333, 0.0714], ["C", 0.0, 0.6667, 0.0714], ["C", 0.0, 0.1667, 0.0714], ["Si", 0.1667, 0.5, 0.1144], ["Si", 0.3333, 0.8333, 0.1144], ["Si", 0.1667, 1.0, 0.1144], ["Si", 0.3333, 0.3333, 0.1144], ["Si", 0.5, 0.6667, 0.1144], ["Si", 0.5, 0.1667, 0.1144], ["Si", 0.6667, 0.5, 0.1144], ["Si", 0.8333, 0.8333, 0.1144], ["Si", 0.6667, 1.0, 0.1144], ["Si", 0.8333, 0.3333, 0.1144], ["Si", 0.0, 0.6667, 0.1144], ["Si", 0.0, 0.1667, 0.1144], ["C", 0.1667, 0.6667, 0.1288], ["C", 0.3333, 0.0, 0.1288], ["C", 0.1667, 0.1667, 0.1288], ["C", 0.3333, 0.5, 0.1288], ["C", 0.5, 0.8333, 0.1288], ["C", 0.5, 0.3333, 0.1288], ["C", 0.6667, 0.6667, 0.1288], ["C", 0.8333, 0.0, 0.1288], ["C", 0.6667, 0.1667, 0.1288], ["C", 0.8333, 0.5, 0.1288], ["C", 0.0, 0.8333, 0.1288], ["C", 0.0, 0.3333, 0.1288], ["Si", 0.1667, 0.6667, 0.1717], ["Si", 0.3333, 0.0, 0.1717], ["Si", 0.1667, 0.1667, 0.1717], ["Si", 0.3333, 0.5, 0.1717], ["Si", 0.5, 0.8333, 0.1717], ["Si", 0.5, 0.3333, 0.1717], ["Si", 0.6667, 0.6667, 0.1717], ["Si", 0.8333, 0.0, 0.1717], ["Si", 0.6667, 0.1667, 0.1717], ["Si", 0.8333, 0.5, 0.1717], ["Si", 0.0, 0.8333, 0.1717], ["Si", 0.0, 0.3333, 0.1717], ["C", 1.0, 0.5, 0.1859], ["C", 0.1667, 0.8333, 0.1859], ["C", 0.0, 0.0, 0.1859], ["C", 0.1667, 0.3333, 0.1859], ["C", 0.3333, 0.6667, 0.1859], ["C", 0.3333, 0.1667, 0.1859], ["C", 0.5, 0.5, 0.1859], ["C", 0.6667, 0.8333, 0.1859], ["C", 0.5, 1.0, 0.1859], ["C", 0.6667, 0.3333, 0.1859], ["C", 0.8333, 0.6667, 0.1859], ["C", 0.8333, 0.1667, 0.1859], ["Si", 1.0, 0.5, 0.2289], ["Si", 0.1667, 0.8333, 0.2289], ["Si", 0.0, 0.0, 0.2289], ["Si", 0.1667, 0.3333, 0.2289], ["Si", 0.3333, 0.6667, 0.2289], ["Si", 0.3333, 0.1667, 0.2289], ["Si", 0.5, 0.5, 0.2289], ["Si", 0.6667, 0.8333, 0.2289], ["Si", 0.5, 1.0, 0.2289], ["Si", 0.6667, 0.3333, 0.2289], ["Si", 0.8333, 0.6667, 0.2289], ["Si", 0.8333, 0.1667, 0.2289], ["C", 0.1667, 0.6667, 0.2432], ["C", 0.3333, 0.0, 0.2432], ["C", 0.1667, 0.1667, 0.2432], ["C", 0.3333, 0.5, 0.2432], ["C", 0.5, 0.8333, 0.2432], ["C", 0.5, 0.3333, 0.2432], ["C", 0.6667, 0.6667, 0.2432], ["C", 0.8333, 0.0, 0.2432], ["C", 0.6667, 0.1667, 0.2432], ["C", 0.8333, 0.5, 0.2432], ["C", 0.0, 0.8333, 0.2432], ["C", 0.0, 0.3333, 0.2432], ["H", 0.1667, 0.6667, 0.2675], ["H", 0.3333, 0.0, 0.2675], ["H", 0.1667, 0.1667, 0.2675], ["H", 0.3333, 0.5, 0.2675], ["H", 0.5, 0.8333, 0.2675], ["H", 0.5, 0.3333, 0.2675], ["H", 0.6667, 0.6667, 0.2675], ["H", 0.8333, 0.0, 0.2675], ["H", 0.6667, 0.1667, 0.2675], ["H", 0.8333, 0.5, 0.2675], ["H", 0.0, 0.8333, 0.2675], ["H", 0.0, 0.3333, 0.2675], ["Zr", 0.8132, 0.2463, 0.7996], ["Al", 0.8342, 0.5001, 0.6743], ["Al", 0.5087, 0.9761, 0.8929], ["O", 0.3482, 0.1634, 0.9609], ["O", 0.9589, 0.9651, 0.9642], ["Al", 0.5116, 0.676, 0.6831], ["Zr", 0.2818, 0.3914, 0.8716], ["O", 0.6392, 0.9654, 0.9151], ["Al", 0.8926, 0.7502, 0.7641], ["O", 0.1358, 0.9726, 0.9138], ["O", 0.7845, 0.8378, 0.7726], ["O", 0.8652, 0.1261, 0.7775], ["O", 0.2379, 0.5503, 0.8566], ["O", 0.7797, 0.2356, 0.8453], ["Zr", 0.0096, 0.024, 0.8844], ["O", 0.848, 0.6678, 0.9632], ["O", 0.4547, 0.6706, 0.7928], ["O", 0.3828, 0.9112, 0.7085], ["O", 0.8229, 0.4835, 0.7133], ["O", 0.4629, 0.2511, 0.7705], ["O", 0.4739, 0.9758, 0.964], ["Zr", 0.2526, 0.5418, 0.8071], ["O", 0.6597, 0.7179, 0.7102], ["O", 0.8845, 0.371, 0.9072], ["O", 0.6612, 0.8197, 0.6603], ["O", 0.2167, 0.2876, 0.7119], ["O", 0.3447, 0.1908, 0.6589], ["O", 0.4806, 0.4787, 0.9621], ["O", 0.5144, 0.5562, 0.8663], ["O", 0.5135, 0.2825, 0.8411], ["O", 0.7217, 0.854, 0.8587], ["Al", 0.2663, 0.7586, 0.6849], ["Zr", 0.859, 0.8567, 0.6926], ["O", 0.9926, 0.5131, 0.6592], ["Zr", 0.6418, 0.3857, 0.7424], ["O", 0.9678, 0.6845, 0.9151], ["Zr", 0.6596, 0.4875, 0.8577], ["Al", 0.1745, 0.8814, 0.7269], ["O", 0.388, 0.4433, 0.7528], ["Al", 0.3912, 0.1517, 0.8707], ["O", 0.7341, 0.6251, 0.8242], ["Zr", 0.961, 0.3916, 0.8604], ["O", 0.3609, 0.6672, 0.9643], ["O", 0.8779, 0.1863, 0.6623], ["Al", 0.4656, 0.1712, 0.8057], ["O", 0.0136, 0.4118, 0.8152], ["Al", 0.2406, 0.4533, 0.7316], ["O", 0.353, 0.3684, 0.9141], ["O", 0.8941, 0.0462, 0.7144], ["O", 0.3554, 0.8572, 0.9174], ["Al", 0.494, 0.8356, 0.943], ["O", 0.6565, 0.8508, 0.9637], ["O", 0.1959, 0.8405, 0.6601], ["Al", 0.5712, 0.7375, 0.8799], ["Al", 0.1571, 0.8312, 0.7928], ["Al", 0.8039, 0.9908, 0.7508], ["O", 0.4319, 0.0168, 0.8604], ["Al", 0.3499, 0.5116, 0.9394], ["O", 0.449, 0.8037, 0.8682], ["Al", 0.2971, 0.994, 0.9356], ["O", 0.6466, 0.3458, 0.9614], ["O", 0.0171, 0.8782, 0.7962], ["O", 0.2614, 0.3589, 0.8228], ["O", 0.478, 0.3294, 0.7089], ["O", 0.3853, 0.6194, 0.7146], ["Al", 0.9793, 0.8348, 0.9385], ["Al", 0.8048, 0.9752, 0.9382], ["Al", 0.0057, 0.7138, 0.8766], ["O", 0.1812, 0.3621, 0.9629], ["O", 0.5092, 0.0274, 0.658], ["Zr", 0.5494, 0.6571, 0.7544], ["O", 0.2742, 0.0718, 0.7186], ["Zr", 0.8324, 0.8418, 0.8246], ["O", 0.608, 0.8969, 0.747], ["O", 0.6742, 0.3461, 0.66], ["O", 0.4774, 0.5066, 0.6618], ["Zr", 0.8208, 0.4911, 0.9322], ["O", 0.5973, 0.1688, 0.7259], ["O", 0.0518, 0.386, 0.7146], ["O", 0.2446, 0.7512, 0.813], ["O", 0.9698, 0.4659, 0.9622], ["O", 0.2011, 0.5126, 0.9156], ["O", 0.9756, 0.8405, 0.8587], ["O", 0.8461, 0.1568, 0.9627], ["O", 0.8787, 0.5385, 0.8624], ["Zr", 0.0136, 0.3182, 0.9308], ["O", 0.9931, 0.9879, 0.6601], ["Zr", 0.4911, 0.9901, 0.7515], ["O", 0.2855, 0.0357, 0.8145], ["Al", 0.2865, 0.679, 0.8946], ["O", 0.848, 0.8576, 0.9144], ["O", 0.6396, 0.4365, 0.9064], ["Al", 0.3236, 0.8364, 0.8467], ["O", 0.4672, 0.6813, 0.9148], ["O", 0.8064, 0.3775, 0.7671], ["O", 0.1573, 0.8601, 0.9623], ["O", 0.578, 0.1025, 0.7936], ["O", 0.9797, 0.8347, 0.7273], ["Al", 0.0164, 0.2323, 0.691], ["Al", 0.3123, 0.2387, 0.7426], ["O", 0.2358, 0.1671, 0.8656], ["Zr", 0.4554, 0.123, 0.6904], ["O", 0.1795, 0.7422, 0.8729], ["Al", 0.4798, 0.3222, 0.9343], ["O", 0.9472, 0.117, 0.9172], ["O", 0.1757, 0.3242, 0.6603], ["O", 0.1677, 0.1656, 0.769], ["O", 0.3541, 0.6877, 0.6608], ["O", 0.1749, 0.5157, 0.7632], ["O", 0.9758, 0.0622, 0.8361], ["O", 0.0115, 0.6747, 0.7704], ["O", 0.8363, 0.6643, 0.6612], ["O", 0.2736, 0.9013, 0.7614], ["Al", 0.3413, 0.3339, 0.6806], ["O", 0.0639, 0.288, 0.8792], ["Zr", 0.001, 0.5192, 0.7409], ["Zr", 0.1584, 0.1354, 0.8117], ["O", 0.7072, 0.5862, 0.7581], ["O", 0.4396, 0.1468, 0.9097], ["O", 0.1303, 0.6987, 0.7135]]}, "structure_after_r2scan": {"lattice_angstrom": [[9.228, 5.328, 0.0], [-9.228, 5.328, 0.0], [0.0, 0.0, 44.0]], "sites_fractional": [["Si", 0.0019, 0.5023, 0.6225], ["Si", 0.1729, 0.8357, 0.6235], ["Si", 0.0, 0.9984, 0.6231], ["Si", 0.1667, 0.3324, 0.6228], ["Si", 0.3366, 0.6703, 0.6224], ["Si", 0.3337, 0.1681, 0.6211], ["Si", 0.4988, 0.5012, 0.623], ["Si", 0.6674, 0.8344, 0.623], ["Si", 0.505, 0.0058, 0.6217], ["Si", 0.6678, 0.3334, 0.6224], ["Si", 0.8356, 0.668, 0.6228], ["Si", 0.8427, 0.1706, 0.6258], ["C", 0.1698, 0.6682, 0.6087], ["C", 0.3356, 0.0028, 0.608], ["C", 0.1658, 0.1657, 0.6084], ["C", 0.3338, 0.5014, 0.6089], ["C", 0.5024, 0.8359, 0.6085], ["C", 0.5012, 0.3359, 0.6086], ["C", 0.6674, 0.6667, 0.6092], ["C", 0.8343, 0.0006, 0.6094], ["C", 0.6743, 0.1701, 0.609], ["C", 0.834, 0.5016, 0.6082], ["C", 0.0034, 0.8335, 0.6093], ["C", 0.0033, 0.3361, 0.6089], ["Si", 0.1672, 0.6667, 0.5657], ["Si", 0.3333, 0.0003, 0.5654], ["Si", 0.1659, 0.166, 0.5655], ["Si", 0.333, 0.5001, 0.5657], ["Si", 0.5006, 0.8339, 0.5656], ["Si", 0.5005, 0.3342, 0.5655], ["Si", 0.6666, 0.6662, 0.5658], ["Si", 0.8331, 0.0003, 0.5662], ["Si", 0.669, 0.1675, 0.566], ["Si", 0.8333, 0.5002, 0.5655], ["Si", 0.0007, 0.8332, 0.566], ["Si", 0.0003, 0.3335, 0.566], ["C", 0.1667, 0.5, 0.5514], ["C", 0.3333, 0.8333, 0.5514], ["C", 0.1667, 1.0, 0.5514], ["C", 0.3333, 0.3333, 0.5514], ["C", 0.5, 0.6667, 0.5514], ["C", 0.5, 0.1667, 0.5514], ["C", 0.6667, 0.5, 0.5514], ["C", 0.8333, 0.8333, 0.5514], ["C", 0.6667, 1.0, 0.5514], ["C", 0.8333, 0.3333, 0.5514], ["C", 0.0, 0.6667, 0.5514], ["C", 0.0, 0.1667, 0.5514], ["Si", 0.1667, 0.5, 0.5084], ["Si", 0.3333, 0.8333, 0.5084], ["Si", 0.1667, 1.0, 0.5084], ["Si", 0.3333, 0.3333, 0.5084], ["Si", 0.5, 0.6667, 0.5084], ["Si", 0.5, 0.1667, 0.5084], ["Si", 0.6667, 0.5, 0.5084], ["Si", 0.8333, 0.8333, 0.5084], ["Si", 0.6667, 1.0, 0.5084], ["Si", 0.8333, 0.3333, 0.5084], ["Si", 0.0, 0.6667, 0.5084], ["Si", 0.0, 0.1667, 0.5084], ["C", 0.1667, 0.6667, 0.494], ["C", 0.3333, 0.0, 0.494], ["C", 0.1667, 0.1667, 0.494], ["C", 0.3333, 0.5, 0.494], ["C", 0.5, 0.8333, 0.494], ["C", 0.5, 0.3333, 0.494], ["C", 0.6667, 0.6667, 0.494], ["C", 0.8333, 0.0, 0.494], ["C", 0.6667, 0.1667, 0.494], ["C", 0.8333, 0.5, 0.494], ["C", 0.0, 0.8333, 0.494], ["C", 0.0, 0.3333, 0.494], ["Si", 0.1667, 0.6667, 0.4511], ["Si", 0.3333, 0.0, 0.4511], ["Si", 0.1667, 0.1667, 0.4511], ["Si", 0.3333, 0.5, 0.4511], ["Si", 0.5, 0.8333, 0.4511], ["Si", 0.5, 0.3333, 0.4511], ["Si", 0.6667, 0.6667, 0.4511], ["Si", 0.8333, 0.0, 0.4511], ["Si", 0.6667, 0.1667, 0.4511], ["Si", 0.8333, 0.5, 0.4511], ["Si", 0.0, 0.8333, 0.4511], ["Si", 0.0, 0.3333, 0.4511], ["C", 1.0, 0.5, 0.437], ["C", 0.1667, 0.8333, 0.437], ["C", 0.0, 0.0, 0.437], ["C", 0.1667, 0.3333, 0.437], ["C", 0.3333, 0.6667, 0.437], ["C", 0.3333, 0.1667, 0.437], ["C", 0.5, 0.5, 0.437], ["C", 0.6667, 0.8333, 0.437], ["C", 0.5, 1.0, 0.437], ["C", 0.6667, 0.3333, 0.437], ["C", 0.8333, 0.6667, 0.437], ["C", 0.8333, 0.1667, 0.437], ["Si", 1.0, 0.5, 0.3939], ["Si", 0.1667, 0.8333, 0.3939], ["Si", 0.0, 0.0, 0.3939], ["Si", 0.1667, 0.3333, 0.3939], ["Si", 0.3333, 0.6667, 0.3939], ["Si", 0.3333, 0.1667, 0.3939], ["Si", 0.5, 0.5, 0.3939], ["Si", 0.6667, 0.8333, 0.3939], ["Si", 0.5, 1.0, 0.3939], ["Si", 0.6667, 0.3333, 0.3939], ["Si", 0.8333, 0.6667, 0.3939], ["Si", 0.8333, 0.1667, 0.3939], ["C", 0.1667, 0.6667, 0.3796], ["C", 0.3333, 0.0, 0.3796], ["C", 0.1667, 0.1667, 0.3796], ["C", 0.3333, 0.5, 0.3796], ["C", 0.5, 0.8333, 0.3796], ["C", 0.5, 0.3333, 0.3796], ["C", 0.6667, 0.6667, 0.3796], ["C", 0.8333, 0.0, 0.3796], ["C", 0.6667, 0.1667, 0.3796], ["C", 0.8333, 0.5, 0.3796], ["C", 0.0, 0.8333, 0.3796], ["C", 0.0, 0.3333, 0.3796], ["H", 0.1667, 0.6667, 0.3553], ["H", 0.3333, 0.0, 0.3553], ["H", 0.1667, 0.1667, 0.3553], ["H", 0.3333, 0.5, 0.3553], ["H", 0.5, 0.8333, 0.3553], ["H", 0.5, 0.3333, 0.3553], ["H", 0.6667, 0.6667, 0.3553], ["H", 0.8333, 0.0, 0.3553], ["H", 0.6667, 0.1667, 0.3553], ["H", 0.8333, 0.5, 0.3553], ["H", 0.0, 0.8333, 0.3553], ["H", 0.0, 0.3333, 0.3553], ["Si", 0.9938, 0.4927, 0.9994], ["Si", 0.1633, 0.8353, 0.9997], ["Si", 0.9917, 0.9931, 0.0004], ["Si", 0.1675, 0.3352, 0.0001], ["Si", 0.3344, 0.6647, 0.0011], ["Si", 0.3336, 0.1642, 0.9985], ["Si", 0.4966, 0.496, 0.0], ["Si", 0.6638, 0.8344, 0.0012], ["Si", 0.4935, 0.9953, 0.0002], ["Si", 0.6611, 0.3326, 0.9993], ["Si", 0.8337, 0.6654, 0.0003], ["Si", 0.833, 0.1635, 0.9997], ["C", 0.1636, 0.6646, 0.0121], ["C", 0.3304, 0.9993, 0.0145], ["C", 0.1646, 0.1641, 0.012], ["C", 0.3329, 0.4984, 0.0152], ["C", 0.4976, 0.8323, 0.0155], ["C", 0.4963, 0.3307, 0.0143], ["C", 0.6647, 0.6652, 0.013], ["C", 0.8302, 0.9984, 0.0154], ["C", 0.6643, 0.1655, 0.0124], ["C", 0.8299, 0.4968, 0.0141], ["C", 0.9977, 0.831, 0.0152], ["C", 0.999, 0.3309, 0.0143], ["Si", 0.1658, 0.6663, 0.0565], ["Si", 0.3326, 0.0001, 0.0571], ["Si", 0.1665, 0.166, 0.0564], ["Si", 0.3334, 0.4996, 0.0575], ["Si", 0.4997, 0.8333, 0.0577], ["Si", 0.499, 0.3325, 0.0571], ["Si", 0.6662, 0.6663, 0.0568], ["Si", 0.8328, 0.9998, 0.0576], ["Si", 0.6663, 0.1666, 0.0565], ["Si", 0.8327, 0.4992, 0.057], ["Si", 0.9997, 0.8328, 0.0575], ["Si", 0.9998, 0.3328, 0.0571], ["C", 0.1667, 0.5, 0.0714], ["C", 0.3333, 0.8333, 0.0714], ["C", 0.1667, 1.0, 0.0714], ["C", 0.3333, 0.3333, 0.0714], ["C", 0.5, 0.6667, 0.0714], ["C", 0.5, 0.1667, 0.0714], ["C", 0.6667, 0.5, 0.0714], ["C", 0.8333, 0.8333, 0.0714], ["C", 0.6667, 1.0, 0.0714], ["C", 0.8333, 0.3333, 0.0714], ["C", 0.0, 0.6667, 0.0714], ["C", 0.0, 0.1667, 0.0714], ["Si", 0.1667, 0.5, 0.1144], ["Si", 0.3333, 0.8333, 0.1144], ["Si", 0.1667, 1.0, 0.1144], ["Si", 0.3333, 0.3333, 0.1144], ["Si", 0.5, 0.6667, 0.1144], ["Si", 0.5, 0.1667, 0.1144], ["Si", 0.6667, 0.5, 0.1144], ["Si", 0.8333, 0.8333, 0.1144], ["Si", 0.6667, 1.0, 0.1144], ["Si", 0.8333, 0.3333, 0.1144], ["Si", 0.0, 0.6667, 0.1144], ["Si", 0.0, 0.1667, 0.1144], ["C", 0.1667, 0.6667, 0.1288], ["C", 0.3333, 0.0, 0.1288], ["C", 0.1667, 0.1667, 0.1288], ["C", 0.3333, 0.5, 0.1288], ["C", 0.5, 0.8333, 0.1288], ["C", 0.5, 0.3333, 0.1288], ["C", 0.6667, 0.6667, 0.1288], ["C", 0.8333, 0.0, 0.1288], ["C", 0.6667, 0.1667, 0.1288], ["C", 0.8333, 0.5, 0.1288], ["C", 0.0, 0.8333, 0.1288], ["C", 0.0, 0.3333, 0.1288], ["Si", 0.1667, 0.6667, 0.1717], ["Si", 0.3333, 0.0, 0.1717], ["Si", 0.1667, 0.1667, 0.1717], ["Si", 0.3333, 0.5, 0.1717], ["Si", 0.5, 0.8333, 0.1717], ["Si", 0.5, 0.3333, 0.1717], ["Si", 0.6667, 0.6667, 0.1717], ["Si", 0.8333, 0.0, 0.1717], ["Si", 0.6667, 0.1667, 0.1717], ["Si", 0.8333, 0.5, 0.1717], ["Si", 0.0, 0.8333, 0.1717], ["Si", 0.0, 0.3333, 0.1717], ["C", 1.0, 0.5, 0.1859], ["C", 0.1667, 0.8333, 0.1859], ["C", 0.0, 0.0, 0.1859], ["C", 0.1667, 0.3333, 0.1859], ["C", 0.3333, 0.6667, 0.1859], ["C", 0.3333, 0.1667, 0.1859], ["C", 0.5, 0.5, 0.1859], ["C", 0.6667, 0.8333, 0.1859], ["C", 0.5, 1.0, 0.1859], ["C", 0.6667, 0.3333, 0.1859], ["C", 0.8333, 0.6667, 0.1859], ["C", 0.8333, 0.1667, 0.1859], ["Si", 1.0, 0.5, 0.2289], ["Si", 0.1667, 0.8333, 0.2289], ["Si", 0.0, 0.0, 0.2289], ["Si", 0.1667, 0.3333, 0.2289], ["Si", 0.3333, 0.6667, 0.2289], ["Si", 0.3333, 0.1667, 0.2289], ["Si", 0.5, 0.5, 0.2289], ["Si", 0.6667, 0.8333, 0.2289], ["Si", 0.5, 1.0, 0.2289], ["Si", 0.6667, 0.3333, 0.2289], ["Si", 0.8333, 0.6667, 0.2289], ["Si", 0.8333, 0.1667, 0.2289], ["C", 0.1667, 0.6667, 0.2432], ["C", 0.3333, 0.0, 0.2432], ["C", 0.1667, 0.1667, 0.2432], ["C", 0.3333, 0.5, 0.2432], ["C", 0.5, 0.8333, 0.2432], ["C", 0.5, 0.3333, 0.2432], ["C", 0.6667, 0.6667, 0.2432], ["C", 0.8333, 0.0, 0.2432], ["C", 0.6667, 0.1667, 0.2432], ["C", 0.8333, 0.5, 0.2432], ["C", 0.0, 0.8333, 0.2432], ["C", 0.0, 0.3333, 0.2432], ["H", 0.1667, 0.6667, 0.2675], ["H", 0.3333, 0.0, 0.2675], ["H", 0.1667, 0.1667, 0.2675], ["H", 0.3333, 0.5, 0.2675], ["H", 0.5, 0.8333, 0.2675], ["H", 0.5, 0.3333, 0.2675], ["H", 0.6667, 0.6667, 0.2675], ["H", 0.8333, 0.0, 0.2675], ["H", 0.6667, 0.1667, 0.2675], ["H", 0.8333, 0.5, 0.2675], ["H", 0.0, 0.8333, 0.2675], ["H", 0.0, 0.3333, 0.2675], ["Zr", 0.8072, 0.2333, 0.7996], ["Al", 0.832, 0.4963, 0.6742], ["Al", 0.5015, 0.9819, 0.8946], ["O", 0.3546, 0.1641, 0.9604], ["O", 0.9588, 0.9632, 0.9642], ["Al", 0.5085, 0.6687, 0.6829], ["Zr", 0.2784, 0.3804, 0.8709], ["O", 0.634, 0.9645, 0.9153], ["Al", 0.8842, 0.7356, 0.7642], ["O", 0.1384, 0.9712, 0.9143], ["O", 0.7769, 0.8235, 0.7727], ["O", 0.8581, 0.1101, 0.7782], ["O", 0.2281, 0.5329, 0.8545], ["O", 0.7785, 0.2328, 0.8453], ["Zr", 0.0098, 0.019, 0.8847], ["O", 0.8502, 0.6665, 0.9631], ["O", 0.4505, 0.6592, 0.7925], ["O", 0.3784, 0.8987, 0.7083], ["O", 0.8177, 0.4753, 0.7131], ["O", 0.4561, 0.239, 0.7699], ["O", 0.4677, 0.9703, 0.9637], ["Zr", 0.2474, 0.5256, 0.806], ["O", 0.6565, 0.7103, 0.7101], ["O", 0.8894, 0.3716, 0.907], ["O", 0.6581, 0.8138, 0.6603], ["O", 0.2107, 0.2753, 0.7114], ["O", 0.3409, 0.184, 0.6587], ["O", 0.4804, 0.4773, 0.9624], ["O", 0.5094, 0.5432, 0.8662], ["O", 0.5103, 0.2701, 0.8406], ["O", 0.7135, 0.8397, 0.8585], ["Al", 0.2592, 0.7496, 0.6843], ["Zr", 0.8542, 0.8489, 0.692], ["O", 0.9909, 0.5105, 0.6592], ["Zr", 0.6363, 0.3719, 0.7418], ["O", 0.9678, 0.6826, 0.915], ["Zr", 0.6557, 0.4751, 0.8574], ["Al", 0.1642, 0.8682, 0.7271], ["O", 0.3782, 0.4294, 0.7532], ["Al", 0.3861, 0.135, 0.8691], ["O", 0.7311, 0.6136, 0.8243], ["Zr", 0.9641, 0.3877, 0.8596], ["O", 0.3612, 0.6643, 0.9643], ["O", 0.8743, 0.1798, 0.6621], ["Al", 0.4598, 0.159, 0.8051], ["O", 0.0087, 0.3986, 0.8138], ["Al", 0.2344, 0.4407, 0.7311], ["O", 0.3522, 0.3631, 0.9144], ["O", 0.8875, 0.0353, 0.7146], ["O", 0.3496, 0.8455, 0.9178], ["Al", 0.4943, 0.8313, 0.9428], ["O", 0.657, 0.8513, 0.9638], ["O", 0.1944, 0.8378, 0.6602], ["Al", 0.5628, 0.7241, 0.8795], ["Al", 0.1501, 0.8172, 0.7926], ["Al", 0.7974, 0.9775, 0.7511], ["O", 0.4263, 0.9997, 0.8586], ["Al", 0.3494, 0.5088, 0.9393], ["O", 0.4383, 0.7836, 0.8686], ["Al", 0.2997, 0.9891, 0.9364], ["O", 0.6488, 0.3482, 0.9618], ["O", 0.0101, 0.8633, 0.7963], ["O", 0.2577, 0.345, 0.822], ["O", 0.4699, 0.3169, 0.709], ["O", 0.382, 0.6054, 0.7143], ["Al", 0.9816, 0.8336, 0.9388], ["Al", 0.8047, 0.9734, 0.9383], ["Al", 0.0018, 0.7051, 0.8762], ["O", 0.1814, 0.3613, 0.9629], ["O", 0.5068, 0.0203, 0.6581], ["Zr", 0.5432, 0.6439, 0.7542], ["O", 0.2661, 0.0578, 0.7184], ["Zr", 0.8275, 0.8317, 0.8248], ["O", 0.6019, 0.8847, 0.747], ["O", 0.673, 0.344, 0.6597], ["O", 0.4752, 0.5003, 0.6617], ["Zr", 0.8229, 0.4895, 0.9323], ["O", 0.5887, 0.1562, 0.7255], ["O", 0.0462, 0.374, 0.7142], ["O", 0.2379, 0.7375, 0.8124], ["O", 0.9692, 0.4636, 0.9623], ["O", 0.2023, 0.507, 0.9148], ["O", 0.9721, 0.8331, 0.8591], ["O", 0.8479, 0.1555, 0.9627], ["O", 0.8753, 0.5304, 0.8623], ["Zr", 0.012, 0.314, 0.931], ["O", 0.9905, 0.9862, 0.6603], ["Zr", 0.4839, 0.9765, 0.751], ["O", 0.2795, 0.0264, 0.8138], ["Al", 0.2843, 0.6759, 0.8956], ["O", 0.8497, 0.8557, 0.9146], ["O", 0.6369, 0.4293, 0.9071], ["Al", 0.3201, 0.8182, 0.8461], ["O", 0.4716, 0.6761, 0.9157], ["O", 0.8009, 0.3631, 0.7662], ["O", 0.1568, 0.8589, 0.9626], ["O", 0.5721, 0.091, 0.7928], ["O", 0.971, 0.8219, 0.7273], ["Al", 0.0122, 0.2218, 0.6904], ["Al", 0.3055, 0.2261, 0.7422], ["O", 0.2351, 0.158, 0.8654], ["Zr", 0.4458, 0.1093, 0.6901], ["O", 0.1738, 0.7279, 0.8725], ["Al", 0.4845, 0.3328, 0.9363], ["O", 0.9444, 0.1136, 0.9168], ["O", 0.1736, 0.3194, 0.6602], ["O", 0.1588, 0.1514, 0.7682], ["O", 0.3509, 0.6816, 0.6608], ["O", 0.1691, 0.5053, 0.7622], ["O", 0.9717, 0.0515, 0.8362], ["O", 0.0043, 0.6612, 0.77], ["O", 0.8348, 0.661, 0.6612], ["O", 0.2661, 0.8885, 0.7611], ["Al", 0.3377, 0.3269, 0.6803], ["O", 0.0622, 0.2789, 0.8785], ["Zr", 0.9943, 0.5061, 0.7404], ["Zr", 0.1524, 0.1233, 0.811], ["O", 0.699, 0.5713, 0.7581], ["O", 0.4432, 0.1214, 0.9075], ["O", 0.1242, 0.6884, 0.7131]]}, "definitions": "The barrier for holes is the channel's valence edge less the insulator's, and that for electrons is the insulator's conduction edge less the channel's. By our own rule, the glass's valence edge passes over one filled level for every 20 anions, which in oxides usually puts it 0.2 to 0.7 eV under the highest, and with nitrogen can put it further. Its conduction edge passes over up to as many empty levels that are spread over fewer than ten atoms.", "run_times": ["r²SCAN and HSE06 on the channel's crystal (8 atoms): 8 s on 16 vCPUs (Intel Xeon).", "melt, quench and vibrations of the glass with PET-MAD, 6 runs (108 atoms): 985 to 3,198 s each on 4 vCPUs (AMD EPYC, Intel Xeon).", "r²SCAN relaxation of the glass in the DFT code, 6 runs (108 atoms): 69 to 282 s each on 16 vCPUs (AMD EPYC, Intel Xeon).", "levels of the glass in the DFT code, once with HSE06 and twice with dielectric-dependent PBE0, 6 runs (108 atoms): 236 to 320 s each on 16 vCPUs (AMD EPYC).", "melt and quench of the insulator on the channel with PET-MAD, 10 runs (288 atoms): 1,378 to 4,915 s each on 16 vCPUs (AMD EPYC, Intel Xeon).", "r²SCAN relaxation of the stack in the DFT code, 10 runs (384 atoms): 168 to 424 s each on 16 vCPUs (AMD EPYC, Intel Xeon)."]}